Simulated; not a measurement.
{"what": "Modifying a surface, as before an etch: added HF, on bare tetragonal SrTiO₃(001), TiO₂-ended", "coverage": "18 HF molecules in the cell, which is 14.9 per nm², or 9/2 for each (1×1) cell of the unreconstructed face (a tetragonal cell, with twice the cubic one's area)", "series": "The coverage changes, through 1, 3, 6, 9, 12 and 18 in the cell.", "method": "Plane-wave PAW DFT in our DFT code, with a smooth cutoff centred on 570 eV, a Γ-centred 2×2 mesh, a dipole correction, and Gaussian smearing of 0.02 eV, extrapolated to zero. Slabs and gases were relaxed in r²SCAN+rVV10. RPBE, rev-vdW-DF2 and HSE06 are single points on the r²SCAN+rVV10 structures and lattice, and of those only rev-vdW-DF2 has dispersion. The cell keeps the untreated lattice, so a modified layer can be strained. Energies have no zero-point, thermal or spin–orbit terms, and none is a barrier. Each slab's energy had a search for lower electronic states, spin-polarised ones included (a lighter one in HSE06). Each gas is the lowest of a few shapes, in each functional's own lowest spin, which needn't be the measured ground state.", "starting_surface": "Sr₁₆Ti₂₄O₆₄, over 121.1 Å². The slab was cut from the bulk crystal, with 5 planes, of which the lowest 2 are held. Its back is bare and relaxed. This slab is the plain cut of the crystal's low-temperature form, and leaves out any reconstruction of the real face.", "search": "Basin hopping with short anneals, on the learned potentials PET-MAD-XS and PET-MAD-S (1.6), which have no spin, tried 13,038 structures, with the added atoms on the surface, in its bonds and beneath it. From the lowest, 400 more were tried on another learned potential. The lowest structures with other added elements were also tried here, first on a learned potential. The surface's own atoms could move, but none was added or lost. A structure didn't count if a molecule had come off (but for a hydride that hydrogen bonds hold), if two like added atoms had bonded, if one lay among the held atoms, or if it stood over 6 Å above the starting top. DFT calculated 20 of them and relaxed 15, with PET-MAD-S choosing the optimiser's steps. The lowest in this cell needn't be the real surface's form, nor one that it can reach.", "known_errors": "This surface's values haven't been checked against measurements. On elemental metals, r²SCAN+rVV10 overbound 14 measured adatoms by a mean 12% of their bonds (0.41 eV), and RPBE erred by 5%. Against nine measured enthalpies of reactions among main-group gases, the bare electronic energies were off by a mean 2% (0.16 eV) in r²SCAN+rVV10, 8% in RPBE, 5% in rev-vdW-DF2 and 2% in HSE06. Against four of tungsten's fluorides, which also lack spin–orbit coupling, r²SCAN+rVV10 overbound by a mean 7% (0.9 eV). Removal energies haven't been checked against measurements, and aren't etch rates. They can jump by several eV between coverages, with how well the hole heals. Of about 1,600 whose remaining atoms another calculation also reached, a fifth were over 10% lower with the rest in its lowest known form. RPBE's removal energies can be far below the others'. In one test each on Si, TiN and HfO₂, relaxing the slabs in RPBE at its own volume raised them by 1, 5 and 19% (up to 0.65 eV), which closed under a fifth of that difference. A second search, twice as hard and from another seed, ended over 0.05 eV a cell above or below the first in 3 of 78 plain overlayers, and in 33 of 76 rebuilt layers. Those 33 differed by a median 3% of the mean reaction energy (0.04 eV), and four by over 10%. On the same structures and one k-point, VASP differed from our DFT code by a mean 0.7% in both 173 reaction energies (0.01 eV) and 100 removal energies (0.03 eV). Lower structures can still have been missed. A rebuilt layer's shift of levels depends on the structure that its search ended in, which all the methods share. In 76 such layers a second search moved it by a mean 22% (0.24 eV) in r²SCAN+rVV10, and by up to 2 eV, with a change of sign. It moved 78 plain overlayers' shifts by a mean 4%, and seven of those by 0.05 to 0.5 eV.", "lowest_structure_in_r²SCAN+rVV10": "Back bonds broken in the cell: 30. Added atoms that lie beneath a neighbour, other than H on N, O or a halogen: 2. Atoms other than H, N, O, S and halogens that lie over 1.2 Å from the starting places that they best match: 2 Sr (up to 4.2 Å; 2 lifted by over 1.5 Å, and at most 4.2). Still whole: 4 of the 18 HF. Formed, and still on the surface: 6 H₂O (2 bonded to an atom of the surface).", "reaction_energies_eV (negative is downhill)": [{"reaction": "HF(g) → HF(surface, split or whole)", "mean_from_the_starting_surface": {"r²SCAN+rVV10": -1.45, "RPBE": -1.06, "rev-vdW-DF2": -1.29, "HSE06": -1.28}, "methods_on_its_sign": "they agree", "mean_from_12_to_18_in_the_cell": {"r²SCAN+rVV10": -0.94, "RPBE": -0.87, "rev-vdW-DF2": -0.86, "HSE06": -0.88}}], "taking_off_an_atom": {"about": "The energy to take one atom of the surface into the gas, alone or with ligands from within 5 Å. PET-MAD-S ranked up to 12 unlike atoms that have enough within that reach, mostly with only their own and the nearest others, and DFT relaxed what the easiest of those left behind. That had no further search, so each value is an upper bound on its reaction's energy in this cell. A lone atom was taken from a modified site. Bonds and moves are net changes, since a like atom can drop into the hole. Only these products were tried.", "from_this_surface": [{"leaves_as": "SrF₂(g)", "its_unpaired_electrons_in_r²SCAN+rVV10": 0, "energy_eV": {"r²SCAN+rVV10": 4.99, "RPBE": 3.61, "rev-vdW-DF2": 4.48, "HSE06": 4.35}, "methods_on_the_sign": "they agree", "bonds_cut": {"Sr–O": 2, "Sr–F": 3, "F–H": 2}, "net_bonds_gained_by_the_rest": {"Sr–F": 1, "O–H": 1}, "its_ligands": "It had 2 of its 2 ligands already.", "atoms_tried": 2, "largest_move_of_the_rest_Å": 1.9}, {"leaves_as": "TiF₄(g)", "its_unpaired_electrons_in_r²SCAN+rVV10": 0, "energy_eV": {"r²SCAN+rVV10": 3.47, "RPBE": 1.94, "rev-vdW-DF2": 2.92, "HSE06": 2.9}, "methods_on_the_sign": "they agree", "bonds_cut": {"Ti–O": 4, "Sr–F": 3, "F–H": 2, "Ti–F": 1}, "net_bonds_gained_by_the_rest": {"Sr–O": 1, "Sr–H": 1, "O–H": 2, "Ti–O": 1, "Sr–F": 1, "F–H": -1}, "its_ligands": "It had 2 of its 4 ligands, and took 2 from other atoms.", "atoms_tried": 7, "largest_move_of_the_rest_Å": 3.82}, {"leaves_as": "H₂O(g)", "its_unpaired_electrons_in_r²SCAN+rVV10": 0, "energy_eV": {"r²SCAN+rVV10": 1.03, "RPBE": 0.57, "rev-vdW-DF2": 0.93, "HSE06": 0.79}, "methods_on_the_sign": "they agree", "bonds_cut": {"Sr–O": 1}, "its_ligands": "It had 2 of its 2 ligands already.", "atoms_tried": 6, "largest_move_of_the_rest_Å": 0.54}]}, "the_modified_layer": {"about": "All in r²SCAN+rVV10, as means over each group. For the surface's own atoms, two numbers are the values before and after the modification. Bonds are judged by distance. A back bond joins two of the starting surface's atoms, other than H and terminal groups, and counts as broken once it's 25% longer or another atom has gone into it. ICOHP (more negative for a stronger covalent bond, and not a bond energy) and the bond order ICOBI come from our DFT code's own, still provisional projection, and compare only between bonds of the same elements. Bader's charges are left out where their basins are in doubt. Löwdin's depend on the projection, and show only trends. An H on an anion can lie near enough to Sr to count as bonded to it, here and in the removals, which is only a contact.", "added_atoms": [{"atoms": "6 F, bonded to 1 Sr and 2 Ti", "height_over_those_Å": 0.58, "Bader_charge_e": -0.79, "Löwdin_charge_e": -0.58, "F–Ti": {"length_Å": 2.091, "range_Å": [2.05, 2.15], "ICOHP_eV": -2.51, "ICOBI": 0.27}, "F–Sr": {"length_Å": 2.595, "range_Å": [2.48, 2.77], "ICOHP_eV": -0.59, "ICOBI": 0.05}}, {"atoms": "4 F, bonded to 1 H and 1 Sr", "height_over_those_Å": 0.85, "Bader_charge_e": -0.8, "Löwdin_charge_e": -0.56, "F–Sr": {"length_Å": 2.443, "ICOHP_eV": -1.0, "ICOBI": 0.09}, "F–H": {"length_Å": 1.054, "range_Å": [1.03, 1.08], "ICOHP_eV": -7.14, "ICOBI": 0.46}}, {"atoms": "4 F, bonded to 1 Sr and 1 Ti", "height_over_those_Å": 0.67, "Bader_charge_e": -0.76, "Löwdin_charge_e": -0.57, "F–Sr": {"length_Å": 2.558, "ICOHP_eV": -0.65, "ICOBI": 0.06}, "F–Ti": {"length_Å": 1.937, "ICOHP_eV": -3.84, "ICOBI": 0.48}}, {"atoms": "2 F, bonded to 1 Ti", "height_over_those_Å": 1.9, "Bader_charge_e": -0.75, "Löwdin_charge_e": -0.53, "F–Ti": {"length_Å": 1.917, "ICOHP_eV": -4.03, "ICOBI": 0.5}}, {"atoms": "2 F, bonded to 1 Sr and 1 Ti, with at least one of those over 0.6 Å above it", "height_over_those_Å": 0.61, "Bader_charge_e": -0.76, "Löwdin_charge_e": -0.59, "F–Sr": {"length_Å": 2.592, "ICOHP_eV": -0.69, "ICOBI": 0.07}, "F–Ti": {"length_Å": 1.918, "ICOHP_eV": -4.05, "ICOBI": 0.51}}, {"atoms": "14 H, bonded to 1 O", "height_over_those_Å": -0.04, "Bader_charge_e": 0.63, "Löwdin_charge_e": 0.42, "H–O": {"length_Å": 0.972, "ICOHP_eV": -9.29, "ICOBI": 0.75}}, {"atoms": "3 H, bonded to 1 F", "height_over_those_Å": -0.29, "Bader_charge_e": 0.72, "Löwdin_charge_e": 0.44, "H–F": {"length_Å": 1.046, "ICOHP_eV": -7.28, "ICOBI": 0.47}}, {"atoms": "1 H, bonded to 1 F and 1 O", "height_over_those_Å": -0.02, "Bader_charge_e": 0.71, "Löwdin_charge_e": 0.43, "H–O": {"length_Å": 1.269, "ICOHP_eV": -4.56, "ICOBI": 0.37}, "H–F": {"length_Å": 1.079, "ICOHP_eV": -6.7, "ICOBI": 0.44}}], "lowest_and_highest_added_atom_over_the_starting_top_Å": [-0.27, 5.17], "mean_distance_to_the_nearest_like_added_atom_Å": {"H": 1.77, "F": 2.66}, "the_surface's_atoms": [{"atoms": "2 O, bonded to 1 H of the added atoms", "rise_Å": 0.12, "Bader_charge_e": [-1.25, -1.27], "change_of_Löwdin_charge_e": 0.03, "back_bonds_an_atom": {"before": 4.0, "kept": 4.0}, "kept_back_bonds": {"to": "Sr, Ti", "length_Å": [2.309, 2.539], "ICOHP_eV": [-2.64, -1.6], "ICOBI": [0.407, 0.21]}}, {"atoms": "5 lifted O, bonded to 2 H of the added atoms", "rise_Å": 3.63, "Bader_charge_e": [-1.25, -1.23], "change_of_Löwdin_charge_e": 0.17, "back_bonds_an_atom": {"before": 4.0, "kept": 0.4, "broken": 3.6}, "kept_back_bonds": {"to": "Sr", "length_Å": [2.727, 2.503], "ICOHP_eV": [-0.56, -1.19], "ICOBI": [0.065, 0.127]}}, {"atoms": "1 lifted O, bonded to 3 H of the added atoms", "rise_Å": 3.17, "Bader_charge_e": [-1.25, -1.25], "change_of_Löwdin_charge_e": 0.22, "back_bonds_an_atom": {"before": 4.0, "kept": 0.0, "broken": 4.0}}, {"atoms": "2 Sr, bonded to 1 F of the added atoms", "rise_Å": -0.28, "Bader_charge_e": [1.62, 1.63], "change_of_Löwdin_charge_e": 0.01, "back_bonds_an_atom": {"before": 8.0, "kept": 7.0, "broken": 1.0, "new": {"O": 3.0}}, "kept_back_bonds": {"to": "O", "length_Å": [2.692, 2.83], "ICOHP_eV": [-0.58, -0.44], "ICOBI": [0.065, 0.049]}}, {"atoms": "2 Sr, bonded to 2 F of the added atoms", "rise_Å": -0.22, "Bader_charge_e": [1.62, 1.64], "change_of_Löwdin_charge_e": 0.01, "back_bonds_an_atom": {"before": 8.0, "kept": 6.0, "broken": 2.0, "new": {"O": 2.0}}, "kept_back_bonds": {"to": "O", "length_Å": [2.706, 2.758], "ICOHP_eV": [-0.56, -0.48], "ICOBI": [0.062, 0.053]}}, {"atoms": "2 lifted Sr, bonded to 5 F of the added atoms", "rise_Å": 4.17, "Bader_charge_e": [1.62, 1.74], "change_of_Löwdin_charge_e": 0.03, "back_bonds_an_atom": {"before": 8.0, "kept": 3.0, "broken": 5.0}, "kept_back_bonds": {"to": "O", "length_Å": [2.686, 2.794], "ICOHP_eV": [-0.61, -0.61], "ICOBI": [0.07, 0.066]}}, {"atoms": "4 Ti, bonded to 2 F of the added atoms", "rise_Å": 0.06, "Bader_charge_e": [2.29, 2.38], "change_of_Löwdin_charge_e": 0.08, "back_bonds_an_atom": {"before": 5.0, "kept": 4.0, "broken": 1.0}, "kept_back_bonds": {"to": "O", "length_Å": [1.924, 1.922], "ICOHP_eV": [-4.88, -4.97], "ICOBI": [0.783, 0.771]}}, {"atoms": "4 Ti, bonded to 3 F of the added atoms", "rise_Å": -0.01, "Bader_charge_e": [2.29, 2.39], "change_of_Löwdin_charge_e": 0.09, "back_bonds_an_atom": {"before": 5.0, "kept": 3.0, "broken": 2.0}, "kept_back_bonds": {"to": "O", "length_Å": [1.915, 1.843], "ICOHP_eV": [-4.96, -5.81], "ICOBI": [0.798, 0.92]}}], "broken_back_bonds_in_the_cell": 30, "held_by_hydrogen_bonds_alone": {"H₂O": 3}}, "levels_eV": {"about": "The edges are the highest filled and lowest empty levels on the mesh, from the vacuum over the top face. The whole slab's are often states of its untreated back, so the upper half's take only levels with a third or more of their weight above about the starting slab's middle, and can jump by 1 eV or more as a level crosses that share. They are a thin slab's, which may be surface states, and aren't the bulk's ionisation energy or electron affinity.", "edges": {"r²SCAN+rVV10": {"before": {"whole_slab": [-5.5, -3.78], "upper_half": [-5.5, -3.78]}, "after": {"whole_slab": [-5.76, -4.49], "upper_half": [-6.55, -4.49]}}, "HSE06": {"before": {"whole_slab": [-6.16, -3.3], "upper_half": [-6.16, -3.3]}, "after": {"whole_slab": [-6.49, -4.06], "upper_half": [-7.25, -4.06]}}}, "rise_of_the_vacuum_level_over_the_held_atoms'_potential": {"r²SCAN+rVV10": 0.26, "RPBE": 0.3, "rev-vdW-DF2": 0.21, "HSE06": 0.33}}, "other_structures": {"others_that_r²SCAN+rVV10_relaxed_to_within_0.01_to_0.2_eV_a_cell": 4, "some_with_other_sites_or_bonds (which needn't be the next lowest)": [{"r²SCAN+rVV10_energy_above_this_one_eV_a_cell": 0.02, "added_atoms": "15 H bonded to 1 O; 5 F bonded to 1 Sr and 1 Ti; 4 F bonded to 1 Sr and 2 Ti; 3 F bonded to 1 H and 1 Sr; 2 F bonded to 1 Sr and 2 Ti, with at least one of those over 0.6 Å above it; 2 F bonded to 1 Ti; 2 H bonded to 1 F; 1 F bonded to 1 Sr; 1 F bonded to 1 Sr and 1 Ti, with at least one of those over 0.6 Å above it; 1 H bonded to 1 F and 1 O. Broken bonds of the surface's own: 32."}, {"r²SCAN+rVV10_energy_above_this_one_eV_a_cell": 5.79, "added_atoms": "10 F bonded to 1 H; 10 H bonded to 1 F; 8 F bonded to 1 Ti; 8 H bonded to 1 O. Broken bonds of the surface's own: 0."}]}, "structure": {"about": "Relaxed in r²SCAN+rVV10, in Cartesian Å, and without its 40 deepest atoms.", "cell": [[11.005, 0.0, 0.0], [0.0, 11.005, 0.0], [0.0, 0.0, 27.0]], "added": ["H 0.49 9.49 14.96", "H 10.44 4.02 14.94", "H 0.32 10.64 13.94", "H 10.73 5.14 13.90", "F 9.57 1.27 13.61", "F 1.37 6.74 13.52", "F 1.40 1.15 13.50", "F 9.58 6.69 13.50", "H 8.81 0.63 13.32", "H 2.15 6.10 13.24", "H 8.76 6.09 13.21", "H 2.23 0.53 13.20", "H 7.02 0.05 12.58", "H 3.93 5.52 12.54", "H 6.98 5.52 12.54", "H 3.98 11.00 12.52", "H 8.14 9.98 12.47", "H 8.12 4.45 12.44", "H 2.86 9.92 12.43", "H 2.81 4.45 12.43", "F 5.46 10.98 11.69", "F 5.45 5.49 11.69", "F 8.51 8.55 11.61", "F 8.51 3.03 11.61", "F 2.45 8.53 11.58", "F 2.43 3.03 11.57", "F 10.96 10.67 11.50", "F 11.00 5.10 11.48", "H 6.23 9.05 10.75", "H 6.21 3.52 10.73", "F 3.89 9.85 9.73", "F 3.90 4.34 9.73", "F 9.38 4.37 9.60", "F 9.39 9.87 9.60", "F 1.21 9.49 9.56", "F 1.23 4.00 9.52"], "others": ["O 0.19 9.69 14.07", "O 10.79 4.18 14.06", "O 7.85 10.75 13.00", "O 7.82 5.23 12.95", "O 3.10 5.23 12.95", "O 3.15 10.70 12.94", "Sr 10.98 2.59 12.13", "Sr 10.99 8.15 12.10", "O 6.57 3.87 9.91", "O 6.58 9.37 9.90", "O 9.82 7.06 9.88", "O 9.82 1.56 9.86", "O 1.54 6.71 9.81", "O 1.55 1.20 9.80", "Ti 5.56 5.70 9.79", "Ti 5.56 0.20 9.79", "O 4.29 1.59 9.78", "O 7.09 6.70 9.78", "O 4.29 7.09 9.77", "O 7.09 1.20 9.77", "Ti 8.31 8.12 9.72", "Ti 2.74 8.09 9.72", "Ti 2.74 2.59 9.72", "Ti 8.31 2.62 9.72", "Ti 0.02 5.67 9.65", "Ti 0.01 0.17 9.65", "O 5.54 10.99 7.93", "O 5.54 5.48 7.93", "O 8.16 8.29 7.90", "O 8.16 2.80 7.90", "O 2.83 8.26 7.88", "O 2.85 2.75 7.87", "O 10.98 5.56 7.83", "O 10.99 0.05 7.83", "Sr 2.70 5.43 7.74", "Sr 2.70 10.93 7.73", "Sr 5.50 8.28 7.71", "Sr 5.50 2.78 7.71", "Sr 8.27 10.98 7.68", "Sr 8.27 5.48 7.67", "O 4.12 6.89 5.93", "O 4.15 4.15 5.92", "O 4.15 9.65 5.92", "Ti 11.00 5.41 5.92", "O 4.12 1.38 5.92", "Ti 11.00 10.91 5.92", "O 6.85 1.44 5.92", "O 6.85 6.94 5.92", "Ti 2.66 8.18 5.91", "Ti 2.66 2.68 5.91", "O 6.89 9.69 5.90", "O 6.89 4.19 5.90", "Ti 8.33 2.69 5.89", "Ti 8.33 8.19 5.89", "Ti 5.49 5.46 5.87", "Ti 5.49 10.96 5.87", "O 1.42 4.18 5.85", "O 1.42 9.69 5.85", "O 9.60 9.66 5.84", "O 9.60 4.16 5.84", "O 9.56 1.35 5.84", "O 9.56 6.85 5.83", "O 1.40 6.87 5.82", "O 1.40 1.36 5.82"]}, "second_code": {"method": "r²SCAN+rVV10 single points on the same structures, in our DFT code and in VASP (600 eV), in eV. Both use one k-point, so they compare the codes and aren't converged values.", "HF(g) → HF(surface, split or whole)": {"our DFT code": -1.45, "VASP": -1.45}, "taking off TiF₄(g)": {"our DFT code": 3.42, "VASP": 3.38}}, "run_times": ["r²SCAN+rVV10 relaxation of the starting surface in our DFT code, with other functionals' single points (104 atoms): 1,175 s on 16 vCPUs (Intel Xeon).", "r²SCAN+rVV10 relaxations of a gas in our DFT code, with other functionals' single points, 4 runs (2 to 5 atoms): 167 to 1,851 s each on 8 vCPUs (AMD EPYC, Intel Xeon).", "relaxations with the treatment undone, on the learned potential PET-MAD-S (1.6): 51 s on 16 vCPUs (AMD EPYC 9755).", "HSE06 single points in our DFT code, from r²SCAN+rVV10's states, 2 runs (104 to 140 atoms): 51 to 156 s each on one H100.", "basin hopping on the learned potentials PET-MAD-XS and PET-MAD-S (1.6) (140 atoms): 3,613 s on 16 vCPUs (AMD EPYC).", "basin hopping on the learned potentials PET-MAD-XS and PET-MAD-S (1.6) (140 atoms): 4,395 s on 32 vCPUs (AMD EPYC).", "relaxations with a learned potential, and not DFT, 3 runs (140 atoms): 3 to 55 s each on one shared H100.", "r²SCAN+rVV10 relaxations of a coverage's candidates in our DFT code, with other functionals' single points (140 atoms): 6,082 s on 16 vCPUs (Intel Xeon 6975P-C).", "r²SCAN+rVV10 relaxations of the surfaces that products leave behind, in our DFT code, with other functionals' single points (137 atoms): 4,453 s on 16 vCPUs (Intel Xeon 6975P-C).", "single point with r²SCAN+rVV10 in our DFT code, 3 runs (104 to 140 atoms): 89 to 148 s each on 16 vCPUs (AMD EPYC, AMD EPYC 9755, Intel Xeon 6975P-C)."]}